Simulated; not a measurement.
{"formula": "LaAgSe2", "space_group": "P-42_1m", "property": "relaxed structure and formation energy", "method": {"name": "r²SCAN+rVV10", "program": "dft", "known_error": "On compounds with a large volume per atom in our tests, it missed measured formation enthalpies by 0.06 eV per atom and volumes by 1.7% on average. Its competing phases and elements may have used any of our builds. Put on one zero, their energies agreed within 0.13 meV per atom in nine of ten, but about one magnetic run in fifty ended in another state."}, "notes": ["A learned potential took the relaxation's first steps, and DFT finished it. No distortion of lower symmetry was looked for, except any that an order of spins or orbitals brings, so the crystal may be unstable against one.", "The hull is built from a list of measured and predicted phases of these elements, in the same method. Most of those were relaxed by a learned potential and then loosely by DFT, which in a few left the potential's cell as it was.", "In our tests the cohesive energies of 22 transition metals missed by 0.4 eV per atom on average, and a compound carries its elements' errors in proportion.", "The formation energy is relative to fcc Ag, double hcp La and trigonal Se.", "r²SCAN+rVV10 puts Cu's and Ag's filled d levels too high, so such a compound's gap is typically 0.6 to 1.1 eV too narrow, and can close."], "values": {"formation_energy_eV_per_atom": -1.48, "energy_above_hull_meV_per_atom": 54, "cohesive_energy_eV_per_atom": 4.68, "band_gap_eV": 1.43, "gap_is_direct": true, "least_direct_gap_eV": 1.43, "density_g_per_cm3": 6.11, "volume_Å3_per_atom": 27.5, "magnetic_order": "none", "dimensions_of_bonding": 3, "is_polar": false, "nearest_neighbours_Å": {"Ag–Se": 2.75, "La–Se": 2.95}, "neighbours": {"Ag": "4 Se at 2.75 Å [AgSe₄, with angles of 100 and 131°]", "La": "6 Se (2 at 2.95, 2 at 2.99 and 2 at 3.02 Å) [LaSe₆ octahedron, angles 81 to 98°]", "Se": "2 Ag at 2.75 Å and 3 La (1 at 2.95, 1 at 2.99 and 1 at 3.02 Å)"}, "shortest_distances_of_other_pairs_Å": {"Ag–La": 3.65}, "lowest_mixture_of_other_formulas": [{"formula": "La10Se19", "space_group": "P4_2/n", "share_of_atoms": 0.725, "formation_energy_eV_per_atom": -2.102, "structure_is_from": "the Materials Project"}, {"formula": "Ag", "share_of_atoms": 0.2}, {"formula": "Ag2Se", "space_group": "P2_12_12_1", "share_of_atoms": 0.075, "formation_energy_eV_per_atom": -0.125, "structure_is_from": "the Materials Project"}], "energy_above_that_mixture_meV_per_atom": 54}, "structure": {"cell": {"a": 6.957, "c": 4.546}, "sites": [["Ag", "2a", 0, 0, 0], ["La", "2c", 0, 0.5, 0.2459], ["Se", "4e", 0.2, 0.7, 0.7503]], "relaxed_in": "r²SCAN+rVV10", "before_relaxation": {"source": "a calculated one, made by putting other elements into a structure from the Materials Project or the Crystallography Open Database and relaxing it with the learned potential PET-OMat", "space_group": "P-42_1m", "cell": {"a": 7.007, "c": 4.592}, "sites": [["Ag", "2a", 0, 0, 0], ["La", "2c", 0, 0.5, 0.2442], ["Se", "4e", 0.2, 0.7, 0.7503]]}}, "notes_on_the_results": {"notes": ["Through its 4 Se, Ag shares edges with 4 La, and corners with 4 Ag (Ag–Se–Ag 127°) and 4 La. Through its 6 Se, La shares edges with 4 Ag and 2 La, and corners with 4 Ag and 8 La (La–Se–La 131°).", "Another structure of this formula, one built by analogy with a form of LaCuSe₂, in space group P2_1/c, lies 53 meV per atom below the crystal. That structure has a formation energy of −1.533 eV per atom and 24.9 Å³ per atom, and is listed with 16 atoms in its primitive cell. On its own mesh of k-points, that structure's gap is 1.3 eV in r²SCAN+rVV10.", "No moments survive from a start with parallel spins.", "The band gap is direct, at Γ."]}, "run_times": {"relaxation_and_ground_state": ["The learned potential PET-MAD, first guess at the structure, which DFT may not use (8 atoms): 11 s on 4 vCPUs (AMD EPYC).", "r²SCAN+rVV10 single point, 2 runs (8 atoms): 8 s (48 k-points, spin-polarised) and 18 s (180 k-points) on 4 vCPUs.", "r²SCAN+rVV10 relaxation (8 atoms, 48 k-points, 5 steps): 24 s on 4 vCPUs (Intel Xeon Platinum 8259CL).", "r²SCAN+rVV10 single point with band energies, 2 runs (8 atoms, 48 k-points): 6 s (bands at 3 k-points) and 11 s (bands at 46 k-points) on 4 vCPUs (AMD EPYC).", "Together these used 5.2 vCPU-minutes."]}}